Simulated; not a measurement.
{"formula": "Ge2SbS3", "space_group": "P2_1/m", "property": "surface energy and work function", "of": {"face": "(1 0 -1)", "termination": "S, with 2 S at 1.20 Å beneath it as cut"}, "method": {"name": "r²SCAN+rVV10 on a slab", "program": "dft", "known_error": "In our r²SCAN tests, work functions were 0.2 eV too low on average and up to 0.7 (37 faces of 16 crystals), and five elements' mean surface energies within 21% of measurement; compounds' are untested."}, "notes": ["The surface stress is rough: in our test on one face of a metal, it went from 0.8 to 1.9 N/m with the mesh and the thickness.", "Layers, chains or molecules can stay where the learned potential left them, with forces under the limit, so the outer atoms' moves are unsure.", "The cut breaks no bond between nearest neighbours.", "The slab is bare and stoichiometric. A learned potential (PET-OMat) chose its cut and starting positions, from which r²SCAN+rVV10 relaxed it. A reconstruction may have been missed, and no other thickness was tried.", "The values leave out spin–orbit coupling."], "values": {"surface_energy_J_per_m2": 0.21, "work_function_eV": 5.28, "tensile_surface_stress_averaged_over_directions_N_per_m": 0.2, "outer_atoms_move_out_from_slab_middle_A": {"S": -0.24}}, "structure": {"cell": {"a": 7.527, "b": 3.557, "c": 10.541, "beta": 89.38}, "sites": [["Ge", "2e", 0.0119, 0.25, 0.3651], ["Ge", "2e", 0.3509, 0.25, 0.0454], ["Sb", "2e", 0.2534, 0.25, 0.7843], ["S", "2e", 0.522, 0.25, 0.2599], ["S", "2e", 0.8292, 0.25, 0.8974], ["S", "2e", 0.8137, 0.25, 0.5449]], "relaxed_in": "r²SCAN+rVV10", "starting_structure": "a calculated one from the Alexandria database", "slab": {"atoms": 24, "thickness_A": 12.2, "surface_cell": {"a": 3.56, "b": 13.02, "gamma": 90.0}}}, "ground_state": {"method": "r²SCAN+rVV10", "program": "dft", "energy_above_hull_meV_per_atom": 120, "magnetic_order": "none"}, "run_times": {"this_property": ["The learned potential PET-OMat, first guess at the structure, which DFT may not use (12 atoms): 15 s on 4 vCPUs (AMD EPYC).", "The learned potential PET-OMat, screening and relaxations of candidate slabs, 3 runs (at most 112 atoms): from 44 s (1 face) to 4.7 min (13 faces) on 16 vCPUs (AMD EPYC), summing to 6.4 min.", "r²SCAN+rVV10 relaxation in a fixed cell, 4 runs (cell with vacuum): from 32 s (12 atoms, 55 k-points, 5 steps) to 2.0 min (24 atoms, 44 k-points, 8 steps) on 16 vCPUs (Intel Xeon), summing to 4.5 min.", "r²SCAN+rVV10 single point, 7 runs: from 14 s (12 atoms, 864 k-points) to 64 s (24 atoms, 96 k-points, cell with vacuum) on 16 vCPUs, summing to 3.9 min.", "Together these used 3.9 vCPU-hours.", "These runs were for 4 cuts of its faces together."]}}